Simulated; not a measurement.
{"formula": "AlSiTe3", "space_group": "P-31m", "property": "spin–orbit splittings at the band edges", "method": {"name": "r²SCAN with spin–orbit coupling", "program": "dft", "known_error": "In our tests on 11 semiconductors with no atom heavier than tellurium, r²SCAN's split-off energies were typically 5% under the measured ones (in Carrier and Wei, arXiv:cond-mat/0403409), while its gaps are usually too narrow, and its spin splittings have had only one test against measurement (Sakano et al., arXiv:1205.3005)."}, "notes": ["The bands, and so the gap, were made self-consistent with spin–orbit coupling, with no atom moved.", "The crystal has an inversion, which with time reversal keeps every level twofold, so no band's spins are split.", "Coordinates of k are in the reciprocal axes of the conventional cell.", "The remaining notes are on the crystal's structure and ground state.", "The gap in r²SCAN+rVV10 is typically 20 to 30% too narrow, by our tests.", "With spin–orbit coupling a gap in r²SCAN+rVV10 is usually too narrow, so it needn't be nearer the real one than the gap without."], "structure": {"cell": {"a": 6.863, "c": 7.15}, "sites": [["Al", "2c", "1/3", "2/3", 0], ["Si", "2e", 0, 0, 0.1595], ["Te", "6k", 0.3541, 0, 0.2475]], "relaxed_in": "r²SCAN+rVV10", "starting_structure": "a calculated one from the Materials Project"}, "values": {"r²SCAN_gap_without_the_coupling_eV": 1.42, "r²SCAN_gap_with_the_coupling_eV": 1.23, "valence_top_at": "A", "conduction_bottom_at": "near k = (0.64, −0.28, 0.31)", "valence_spin_splitting_meV": 0, "valence_spin_splitting_coefficient_α_eV_Å": 0, "conduction_spin_splitting_meV": 0, "conduction_spin_splitting_coefficient_α_eV_Å": 0}, "ground_state": {"method": "r²SCAN+rVV10", "program": "dft", "energy_above_hull_meV_per_atom": 0, "magnetic_order": "none"}, "notes_on_the_results": {"notes": ["Without the coupling, neither edge is a threefold level that lies clear of the other bands, so no split-off energy is given."]}, "run_times": {"this_property": ["r²SCAN single point, 2 runs (10 atoms): 8 s (4×4×4 k-mesh) and 11 s (150 k-points) on 4 vCPUs (AMD EPYC).", "r²SCAN single point with band energies, 5 runs (10 atoms, 4×4×4 k-mesh): from 10 s (bands at 21 k-points) to 14 s (bands at 42 k-points) on 4 vCPUs (AMD EPYC), summing to 65 s.", "r²SCAN+SOC single point with band energies (10 atoms, 4×4×4 k-mesh, with a search for the band edges over many further k-points): 10 s on 16 vCPUs (AMD EPYC).", "Together these used 8.3 vCPU-minutes."]}}